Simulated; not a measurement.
{"film": "amorphous InGaZnO₄ of low density (5.53 g/cm³)", "defect": "one added H", "method": "Plane-wave PAW DFT in VASP 6.6.1, with the potentials In_d, Ga_d_GW, Zn, O and H, at 450 eV, in a periodic amorphous cell of about 72 metal atoms, made self-consistent at the one k-point (¼, ¼, ¼). Each run begins with a rough one in PBEsol, which in a charged cell gives a BRMIX warning, as it starts from neutral atoms. Every run is a single point at a structure that r²SCAN relaxed in our DFT code, in a cell that a learned potential had quenched. A defect's structure is a minimum from a search about one site. It needn't be the lowest there, nor its charge the stable one. The cell has one defect for about 100 O, and a uniform background cancels any charge. Its O are matched to the perfect film's by the least movement, which also names any vacant site, and a distance from the defect is from the nearest of that site and its H. r²SCAN and LAK are meta-GGAs, and HSE06 is a screened hybrid. A shift is a core electron's binding energy, as XPS sees it, less its element's mean in the perfect cell. An initial-state shift has no hole, and is that of the depth of r²SCAN's 1s level, for the metals too. A shift with the hole comes from the cost in total energy of taking an electron from one atom's O 1s, In 3d, Ga 2p or Zn 2p shell and out of the cell, while the valence electrons relax, without spin, and the atoms and the other core electrons are held. That cost less the 1s level's depth is set against its mean over eight O, or two atoms of that metal, drawn at random from the perfect cell, and the difference is added to the initial-state shift. A defect's cell is aligned with the perfect one on the levels of the half of the atoms that lie furthest from the defect. The atoms described are any hydroxyl's O, the nearest metal to any H on metal and, where electrons are trapped, the nearby metal or pair of metals whose spheres gain most s electrons in r²SCAN. Beside an H, those must also match the metals that hold the electrons in our DFT code. If that leaves no O or no metal, the most changed one is added, which is that within 4 Å whose 1s level the defect moves most, up or down. In, Ga and Zn count as bonded to O within 2.65, 2.35 and 2.5 Å, and to H within 2.45, 2.2 and 2.25, and H to O within 1.3.", "film's_making": "The film is modelled by 8 cubic, periodic and stoichiometric cells of 168 atoms, with no surface and no hydrogen of their own. A learned potential cooled each from a melt, at 10 K/ps from 1,900 to 700 K, in a swollen box that it then released, which left it less dense, with wider voids. r²SCAN relaxed the cells to zero pressure, though a cube keeps a shear stress of about 1 GPa, and aged them: it put a vacancy (neutral, and +2) or a proton at each O, or a hydride beside each metal atom, relaxed, undid that and relaxed again, and kept any form that was over 0.04 eV lower with no O–O or metal–metal bond. A wider search can still find lower ones. A sputtered or ALD film isn't made so, and its structure may differ.", "known_errors": "An initial-state shift can have the wrong sign beside a defect: in our first 450 or so defects, r²SCAN's hole added 0.4 to 1.0 eV at a hydroxyl, and took 0.3 to 1.0 eV from a metal with trapped electrons, 0.2 ± 0.1 from a hydride's metal and 0.1 ± 0.2 from an O beside a vacancy. Beside a charged defect that was alone, with no free carriers, the shifts would be roughly 0.2 eV higher for each positive charge and lower for each negative one, which can be 100% of them, and that isn't added. The few drawn atoms leave the zero of the shifts with a hole unsure by about 0.04 eV, or 8% of a shift of 0.5 eV. In five defects' cells, a cutoff of 600 eV or four k-points moved r²SCAN's shifts by at most 0.01 eV, or 2% of their mean size. Between gases, such shifts were within about 5% of those of PySCF with all electrons, though each metal had only two or three gases. No larger cell was tried, and no second code has repeated a film.", "lab_check": "Against hydroxyls' measured O 1s shifts in eight crystalline hydroxides and oxyhydroxides, r²SCAN's were 14% (0.16 eV) off on average, mostly too small, which passes our bar of 25%. LAK's and HSE06's were 12% off. In amorphous InGaZnO₄, ZnGa₂O₄ and ZnAl₂O₄, seven separations of O 1s from a metal's line, less the same in that metal's own oxide, were 92% (0.23 eV) off in r²SCAN, which misses that bar, though the sources themselves scatter by 0.1 to 0.3 eV. The shifts of metal–metal bonds in GaSe and InSe had the right sign and were 33% too small, but are too few for a test. No shift at a vacancy or a hydride was checked.", "series": "XPS shifts: added H atoms in amorphous InGaZnO₄ of low density (5.53 g/cm³)", "cell": {"name": "cell 8, site 127", "atoms_with_no_defect": "In24 Ga24 Zn24 O96", "side_Å": 13.19, "film's_density_g/cm³": 5.53}, "charge": "+1", "hydrogen_is": "a hydroxyl", "atoms_within_4_Å_of_the_defect_or_described_below,_by_their_numbers_in_this_cell,_xyz_in_Å": "H 168: 0.00 0.00 0.00; O 82: -0.66 -0.53 0.50; O 138: 1.20 1.59 0.15; O 79: -0.12 -0.42 -2.09; In 13: -2.18 0.96 0.98; In 19: -1.89 -1.19 -1.32; In 14: 0.80 -1.68 1.93; O 159: 2.08 -1.74 0.30; Ga 35: 1.01 1.67 2.01; O 158: -1.60 2.19 -0.71; Ga 40: 0.18 2.67 -0.95; In 10: 1.92 -1.19 -1.75; O 149: -0.82 1.83 2.34; O 152: 1.58 0.14 2.79; O 127: -3.48 -0.23 -0.22; O 151: -1.16 -1.92 2.78; Ga 33: 0.14 0.68 -3.54; Zn 50: 3.17 1.74 -0.02; O 108: -1.63 -3.23 -0.53; O 77: 3.27 0.51 -1.64; O 105: 0.71 2.36 -2.76; O 166: 1.27 -3.25 -1.91", "about_this_form": ["The film doesn't go back once this defect is undone, so its changes include a lasting rearrangement."], "atoms": [{"line": "O 1s of atom 82", "is": "a hydroxyl's O", "neighbours_(and_how_many_O_each_metal_has)": "In at 2.18 Å (5 O), In at 2.30 Å (5 O), In at 2.35 Å (6 O); H at 0.977 Å", "from_the_defect_Å": 0.98, "in_the_perfect_film": "In at 2.15 Å (5 O), In at 2.21 Å (5 O), In at 2.28 Å (5 O), In at 2.28 Å (5 O)", "moved_from_there_Å": 0.22, "initial-state_shift_in_r²SCAN_eV": 0.94, "of_which_the_change_from_the_perfect_film_eV": 0.98, "shift_with_the_hole_eV": {"r²SCAN": 1.41, "LAK": 1.57, "HSE06": 1.44}}, {"line": "In 3d of atom 10", "is": "the most changed metal within 4 Å", "neighbours": "O at 2.13, 2.17, 2.17, 2.21 and 2.35 Å; nearest metal Zn at 3.06 Å", "from_the_defect_Å": 2.86, "in_the_perfect_film": "O at 2.04, 2.09, 2.12, 2.24 and 2.28 Å; nearest metal Zn at 3.07 Å", "moved_from_there_Å": 1.32, "initial-state_shift_in_r²SCAN_eV": 0.83, "of_which_the_change_from_the_perfect_film_eV": 0.43, "shift_with_the_hole_eV": {"r²SCAN": 0.68, "LAK": 0.72, "HSE06": 0.73}}], "other_atoms_within_4_Å": {"columns": "the atom (and its neighbours), its distance from the defect in Å, its initial-state shift in r²SCAN, and the change in that from the perfect film, in eV", "rows": ["O 138 (Ga2Zn, was InGa2Zn) 2.00 0.58 -0.42", "O 79 (In2Ga) 2.13 0.28 -0.10", "In 13 (5 O) 2.58 0.64 0.22", "In 19 (5 O) 2.60 0.40 0.17", "In 14 (6 O, was 5 O) 2.68 0.05 0.02", "O 159 (In2Zn) 2.72 -0.01 0.12", "Ga 35 (4 O) 2.80 0.06 -0.23", "O 158 (InGa2) 2.80 0.77 0.07", "Ga 40 (4 O) 2.84 0.39 -0.14", "O 149 (InGa2) 3.08 0.56 -0.07", "O 152 (In2Ga) 3.21 -0.17 -0.14", "O 127 (In4) 3.49 0.23 0.18", "O 151 (In3Zn) 3.57 0.06 -0.11", "Ga 33 (4 O) 3.60 0.29 0.20", "Zn 50 (4 O) 3.61 0.20 -0.06", "O 108 (In3Ga) 3.66 0.71 0.09", "O 77 (In2Zn2, was In2Zn) 3.69 0.16 0.23", "O 105 (InGa2Zn) 3.70 1.17 0.02", "O 166 (InGaZn, was GaZn2) 3.98 0.39 0.30"]}, "initial-state_shifts_in_r²SCAN_of_the_cell's_95_O_other_than_a_hydroxyl's": {"mean_change_from_the_perfect_film_of_the_12_within_4_Å_eV": 0.01, "greatest_eV": {"here": 1.17, "at_the_same_sites_in_the_perfect_film": 1.15}, "number_over_+0.8_eV": {"here": 1, "at_the_same_sites_in_the_perfect_film": 2}}, "rough_addition_to_the_shifts_beside_the_defect_if_it_were_alone,_with_no_background_or_free_carriers,_as_a_point_charge_in_the_film's_calculated_static_permittivity_eV": 0.23, "mean_seconds_for_one_hole_on_16_vCPUs,_with_the_last_two_starting_from_r²SCAN's_orbitals": {"the start in PBEsol": 357, "r²SCAN": 618, "LAK": 648, "HSE06": 3790}, "run_times": ["r²SCAN ground state, with core levels and field gradients, in VASP, 2 runs (168 to 169 atoms): 906 to 925 s each on 16 vCPUs (AMD EPYC).", "single points with a core hole in r²SCAN, then LAK, then HSE06, in VASP, 2 runs (169 atoms): 4,459 to 6,372 s each on 16 vCPUs (AMD EPYC).", "LAK ground state, with core levels and field gradients, in VASP (169 atoms): 1,001 s on 16 vCPUs (AMD EPYC).", "HSE06 ground state, with core levels and field gradients, in VASP (169 atoms): 2,672 s on 16 vCPUs (AMD EPYC)."]}